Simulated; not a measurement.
{"formula": "Ta4ZnGeC2", "space_group": "P-6m2", "property": "plasma frequency and Fermi velocity", "method": {"name": "r²SCAN", "program": "The DFT code and BoltzTraP2 26.3.1", "known_error": "In our tests on 28 metals, its plasma frequencies missed the measured ones by 13% in the median and were mostly too high, most of all in the magnets Fe and FeSn, at 1.7 and 2.6 times the measured."}, "notes": ["BoltzTraP2 interpolated the bands from 144 irreducible k-points. The sums over the Fermi surface are at 300 K, without spin–orbit coupling. The plasma frequency is Drude's, unscreened. All electrons are taken to have one mean free path λ, which isn't calculated. Correlations that make electrons heavier are left out."], "values": {"plasma_frequency_eV": 3.08, "rms_fermi_velocity_1e5_m_per_s": 3.61, "resistivity_times_mean_free_path_1e-16_ohm_m2": 20.9, "lowest_plasma_frequency_eV": 2.84, "highest_plasma_frequency_eV": 3.19, "resistivity_times_mean_free_path_along_best_axis_1e-16_ohm_m2": 20.0, "resistivity_times_mean_free_path_along_worst_axis_1e-16_ohm_m2": 23.0}, "structure": {"cell": {"a": 3.18, "c": 12.972}, "sites": [["Ta", "2g", 0, 0, 0.3488], ["Ta", "2h", "1/3", "2/3", 0.1663], ["Zn", "1a", 0, 0, 0], ["Ge", "1d", "1/3", "2/3", 0.5], ["C", "2i", "2/3", "1/3", 0.2557]], "relaxed_in": "r²SCAN", "starting_structure": "a calculated one from the Open Quantum Materials Database"}, "ground_state": {"method": "r²SCAN", "program": "dft", "energy_above_hull_meV_per_atom": 69, "magnetic_order": "none"}, "notes_on_the_results": {"notes": ["The plasma frequency is 3.19 eV in the ab plane and 2.84 along c, with a root mean square of 3.08. On their own k-mesh, these sums have 0.40 states per eV and atom at the Fermi level.", "The resistivity times λ is 20.0 × 10⁻¹⁶ Ω m² in the ab plane and 23.0 along c, with a harmonic mean of 20.9."]}, "run_times": {"this_property": ["r²SCAN single point with band energies, 2 runs (8 atoms, 432 k-points): 16 s (bands at 81 k-points) and 29 s (bands at 144 k-points) on 4 vCPUs (AMD EPYC).", "r²SCAN single point with band energies (8 atoms, 432 k-points, bands at 320 k-points): 13 s on 16 vCPUs (AMD EPYC).", "BoltzTraP2, band interpolation and Boltzmann transport, 2 runs (8 atoms, 7 bands): 5 s (81 irreducible k-points) and 5 s (144 irreducible k-points) on 4 vCPUs (AMD EPYC).", "Together these used 7.1 vCPU-minutes."]}}